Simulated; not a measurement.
{"formula": "C10H6CuN6O8", "space_group": "P-1", "property": "band gap", "method": {"name": "HSE06, without phonons or spin–orbit coupling", "program": "dft", "known_error": "In our tests on nine magnetic oxides of copper, HSE06's gap was always wider than the measured one, by 1.4 eV on average."}, "notes": ["Excitations within a partly filled d shell can absorb light far below this gap.", "Coordinates of k are in the reciprocal axes of the conventional cell.", "The remaining notes are on the crystal's structure and ground state.", "r²SCAN+rVV10 can choose the wrong magnetic order, or give one to a crystal that really has none."], "structure": {"cell": {"a": 7.843, "b": 8.633, "c": 10.803, "alpha": 104.24, "beta": 104.03, "gamma": 106.09}, "sites": [["Cu", "2i", 0.0953, 0.1322, 0.4789], ["C", "2i", 0.2052, 0.8361, 0.4385], ["C", "2i", 0.214, 0.1232, 0.744], ["C", "2i", 0.2486, 0.5021, 0.4723], ["C", "2i", 0.3021, 0.0971, 0.9739], ["C", "2i", 0.3401, 0.758, 0.3941], ["C", "2i", 0.3468, 0.1837, 0.8863], ["C", "2i", 0.3516, 0.6468, 0.947], ["C", "2i", 0.3881, 0.7342, 0.8594], ["C", "2i", 0.4354, 0.1408, 0.0994], ["C", "2i", 0.4809, 0.6835, 0.0731], ["O", "2i", 0.0766, 0.7523, 0.4722], ["O", "2i", 0.0452, 0.5017, 0.8039], ["O", "2i", 0.0843, 0.9801, 0.7067], ["O", "2i", 0.142, 0.4225, 0.9753], ["O", "2i", 0.244, 0.9242, 0.1474], ["O", "2i", 0.2399, 0.9871, 0.4375], ["O", "2i", 0.2471, 0.2174, 0.6735], ["O", "2i", 0.4771, 0.9262, 0.7069], ["N", "2i", 0.1651, 0.5135, 0.9057], ["N", "2i", 0.246, 0.3445, 0.4288], ["N", "2i", 0.3045, 0.3317, 0.32], ["N", "2i", 0.3076, 0.5839, 0.3922], ["N", "2i", 0.3421, 0.4748, 0.2973], ["N", "2i", 0.3964, 0.04, 0.1873], ["H", "2i", 0.1679, -0.0053, 0.9426], ["H", "2i", 0.2066, 0.5556, 0.5555], ["H", "2i", 0.2817, 0.7101, 0.7651], ["H", "2i", 0.3269, 0.7582, 0.2915], ["H", "2i", 0.4458, 0.6134, 0.1396], ["H", "2i", 0.4831, 0.8402, 0.4604]], "relaxed_in": "r²SCAN+rVV10", "starting_structure": "a measured one from the Crystallography Open Database"}, "values": {"band_gap_eV": 3.69, "gap_type": "indirect, but nearly direct", "valence_top_at": "zone-boundary point k = (0.5, −0.5, 0)", "conduction_bottom_at": "zone-boundary point k = (0.5, 0, 0)", "least_direct_gap_eV": 3.71, "least_direct_gap_at": "zone-boundary point k = (0.5, 0, 0)", "sizes_of_the_largest_moments_within_atomic_spheres_μB": {"Cu": 0.76}}, "ground_state": {"method": "r²SCAN+rVV10", "program": "dft", "energy_above_hull_meV_per_atom": 438, "band_gap_eV": 1.54, "magnetic_order": "antiferromagnetic"}, "notes_on_the_results": {"notes": ["The remaining notes are on the crystal's structure and ground state.", "Its volume ends 7% smaller than in the measured structure from which it began. The calculation leaves out thermal and zero-point expansion."]}, "run_times": {"this_property": ["HSE06 single point with band energies (62 atoms, 18 k-points, bands at 6 k-points, spin-polarised): 3.1 min on 32 vCPUs (Intel Xeon)."]}}